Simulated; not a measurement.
{"formula": "K3YNp2S6", "space_group": "C2/m", "property": "band gap", "method": {"name": "HSE06, without phonons or spin–orbit coupling", "program": "dft", "known_error": "We have no test on such magnets, and in our tests on four magnetic dioxides of actinides HSE06 missed the measured gap by 0.3 eV on average."}, "notes": ["The least direct gap is taken within one spin.", "HSE06 with spin–orbit coupling isn't set up here for magnets.", "Spin–orbit coupling, which is left out, splits a partly filled f shell, and may change this gap markedly.", "Coordinates of k are in the reciprocal axes of the conventional cell.", "The remaining notes are on the crystal's structure and ground state.", "A partly filled 5f shell has several states in r²SCAN, and a calculation can end in one that is up to 0.1 eV per atom above the lowest, with another gap and another ranking of the magnetic orders.", "The ground state's moments on neptunium are the spins alone, without the orbital moments that spin–orbit coupling brings. The real moments on neptunium, and their order, may be quite different, or they may vanish.", "r²SCAN puts the filled 5f levels of neptunium too high and the empty ones too low, so the real gap may be much wider than r²SCAN's.", "r²SCAN+rVV10 can choose the wrong magnetic order, or give one to a crystal that really has none."], "caution": "The crystal's structure or ground state is in some doubt; see the notes after the results.", "structure": {"cell": {"a": 7.117, "b": 12.327, "c": 7.632, "beta": 108.11}, "sites": [["K", "2a", 0, 0, 0], ["K", "4g", 0, 0.3328, 0], ["Y", "2d", 0, 0.5, 0.5], ["Np", "4h", 0, 0.1666, 0.5], ["S", "4i", 0.2418, 0, 0.7065], ["S", "8j", 0.2324, 0.3364, 0.7065]], "relaxed_in": "r²SCAN+rVV10", "starting_structure": "a calculated one from the Alexandria database"}, "values": {"band_gap_eV": 1.56, "gap_type": "indirect", "valence_top_at": "Γ", "conduction_bottom_at": "zone-boundary point k = (0.5, 0.5, −0.5)", "least_direct_gap_eV": 1.78, "least_direct_gap_at": "zone-boundary point k = (0.5, 0.5, −0.5)", "band_gap_with_spin_orbit_eV": null}, "ground_state": {"method": "r²SCAN+rVV10", "program": "dft", "energy_above_hull_meV_per_atom": 0, "band_gap_eV": 0.64, "band_gap_with_spin_orbit_eV": 0.43, "magnetic_order": "ferromagnetic", "kind_of_order_is_decided_in_this_method": false}, "notes_on_the_results": {"notes": ["Both edges belong to the majority spin.", "The remaining notes are on the crystal's structure and ground state.", "The magnetic order is undecided, since the lowest states are too close to rank with confidence.", "The gap depends on the order: in r²SCAN+rVV10 and on the same k-points, another state, with opposed spins and no net moment, has a gap that is 0.15 eV wider.", "A run with spin–orbit coupling can settle in several states, so it was started both afresh and from the saved density of a run without the coupling. The start from the density gives the values with the coupling, since it ended 171 meV per Np atom below the fresh start, which had a gap of 0.06 eV. These starts can't rule out a still lower state. Each run that read the density was on the DFT code, and its time includes a repeat of the run that saved it."]}, "run_times": {"this_property": ["HSE06 single point with band energies, 2 runs (12 atoms, 3×3×3 k-mesh, bands at 7 k-points, spin-polarised): 6.8 to 10 min each on 16 vCPUs (Intel Xeon).", "PBEsol+U single point, 2 runs (12 atoms, 8 k-points, spin-polarised): 10 to 82 s each on 4 vCPUs (Intel Xeon).", "PBEsol+U search for the lowest filling of the orbitals (12 atoms, 8 k-points, spin-polarised, light settings): 40 s on 4 vCPUs (Intel Xeon).", "Together these used 4.7 vCPU-hours."]}}